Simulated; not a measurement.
{"formula": "YPdIn", "space_group": "Pnma", "property": "plasma frequency and Fermi velocity", "method": {"name": "r²SCAN", "program": "The DFT code and BoltzTraP2 26.3.1", "known_error": "In our tests on 28 metals, its plasma frequencies missed the measured ones by 13% in the median and were mostly too high, most of all in the magnets Fe and FeSn, at 1.7 and 2.6 times the measured."}, "notes": ["BoltzTraP2 interpolated the bands from 360 irreducible k-points. The sums over the Fermi surface are at 300 K, without spin–orbit coupling. The plasma frequency is Drude's, unscreened. All electrons are taken to have one mean free path λ, which isn't calculated. Correlations that make electrons heavier are left out."], "values": {"plasma_frequency_eV": 3.51, "rms_fermi_velocity_1e5_m_per_s": 4.61, "resistivity_times_mean_free_path_1e-16_ohm_m2": 19.9, "lowest_plasma_frequency_eV": 2.8, "highest_plasma_frequency_eV": 3.82, "resistivity_times_mean_free_path_along_best_axis_1e-16_ohm_m2": 16.5, "resistivity_times_mean_free_path_along_worst_axis_1e-16_ohm_m2": 28.2}, "structure": {"cell": {"a": 7.025, "b": 4.545, "c": 8.228}, "sites": [["Y", "4c", 0.0324, 0.25, 0.1828], ["Pd", "4c", 0.2541, 0.25, 0.8838], ["In", "4c", 0.1515, 0.25, 0.563]], "relaxed_in": "r²SCAN", "starting_structure": "a calculated one from the Alexandria database"}, "ground_state": {"method": "r²SCAN", "program": "dft", "energy_above_hull_meV_per_atom": 29, "magnetic_order": "none"}, "notes_on_the_results": {"notes": ["The plasma frequency is 3.82 eV along b, 3.80 along a and 2.80 along c, with a root mean square of 3.51. On their own k-mesh, these sums have 0.49 states per eV and atom at the Fermi level.", "The resistivity times λ is 16.5 × 10⁻¹⁶ Ω m² along b, 18.3 along a and 28.2 along c, with a harmonic mean of 19.9.", "The remaining notes are on the crystal's structure and ground state.", "The crystal lies 29 meV per atom above another structure of this formula, one from the Materials Project in space group P-62m."]}, "run_times": {"this_property": ["r²SCAN single point with band energies, 5 runs (12 atoms, 168 k-points): from 8 s (bands at 60 k-points) to 31 s (bands at 320 k-points) on 16 vCPUs, summing to 2.0 min.", "BoltzTraP2, band interpolation and Boltzmann transport, 3 runs (12 atoms, 8 bands): from 5 s (60 irreducible k-points) to 5 s (360 irreducible k-points) on 4 vCPUs (Intel Xeon), summing to 15 s.", "Together these used 33 vCPU-minutes."]}}